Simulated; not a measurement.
{"formula": "Gd", "space_group": "P6_3/mmc", "property": "relaxed structure and ground state", "method": {"name": "revPBE", "program": "dft", "in_general": "The crystal is relaxed with density functional theory in a plane-wave PAW code, using revPBE, a GGA functional, with spin. DFT starts from a learned potential's guess (PET-MAD or PET-OMat) where that lies near the starting structure, and from the starting structure too where the guess goes far. A few collinear magnetic orders are tried wherever a moment survives, and the relaxation keeps the starting symmetry unless such an order lowers it. All this is at 0 K, for perfectly ordered crystals, without zero-point energy, spin–orbit coupling, a Hubbard U or long-range dispersion forces."}, "caution": "Some of these results are doubtful; see the notes after them.", "structure": {"cell": {"a": 3.691, "c": 5.915}, "sites": [["Gd", "2c", "1/3", "2/3", 0.25]], "relaxed_in": "revPBE", "starting_structure": "a measured one from the Crystallography Open Database", "before_relaxation": {"space_group": "P6_3/mmc", "cell": {"a": 3.636, "c": 5.783}, "sites": [["Gd", "2c", "1/3", "2/3", 0.25]]}}, "values": {"volume_Å3_per_atom": 34.89, "density_g_per_cm3": 7.48, "formation_energy_eV_per_atom": 0.0, "band_gap_eV": 0.0, "magnetic_order": "ferromagnetic", "net_spin_moment_μB_per_formula_unit": 7.71, "largest_atomic_spin_moment_μB": 7.4}, "measured": ["Measured at an unlisted temperature: a = 3.636 Å and c = 5.783 Å (Spedding et al., Acta Crystallographica, 1956; COD 9010991). The relaxed volume is 5.4% larger."], "notes_on_the_results": {"notes": ["Relaxed Gd: space group P6_3/mmc, 2 atoms in the primitive cell, 34.89 Å³ per atom, 7.48 g/cm³", "Neighbours: Gd has 12 Gd (6 at 3.65 and 6 at 3.69 Å) [anticuboctahedron].", "Formation energy: 0.000 eV per atom, from ferromagnetic hcp Gd (space group P6_3/mmc).", "Magnetism: undecided, since the lowest states are too close to rank with confidence. One has opposed spins and no net moment, and the results here are for another, which is ferromagnetic, with a net moment of 7.71 μB per formula unit (μ₀M = 2.575 T). The moments within atomic spheres, whose radii are about 0.4 of each atom's shortest bond and so grow with it, are Gd 7.40 μB.", "This is the lowest state found from eight collinear starts. On the structure relaxed from parallel spins, rougher runs with fewer k-points give the states these energies in meV per Gd, by the share of Gd–Gd pairs that are opposed: parallel, 0; all at 3.65 Å, none at 3.69 Å and none at 6.39 Å, +5.0; half at 3.65 Å, none at 3.69 Å and none at 6.39 Å, +5.4; half at 3.65 Å, 2/3 at 3.69 Å and 1/3 at 6.39 Å, +11.8. With each relaxed and with the full k-points, the best other state lies 1.7 meV per Gd higher. The list leaves out further states, from +15.5 up.", "Band gap (revPBE): none, so it is a metal. The density of states at the Fermi level, averaged over about 0.1 eV, is 1.63 per eV per atom. Its spin polarisation is 44%, in favour of the minority spin."]}, "run_times": {"this_calculation": ["revPBE single point, 9 runs (spin-polarised): from 5 s (2 atoms, 196 k-points) to 50 s (8 atoms, 252 k-points, light settings) on 4 vCPUs, summing to 3.7 min.", "revPBE single point, 2 runs (8 atoms, spin-polarised): 27 s (288 k-points, light settings) and 45 s (1,200 k-points) on 16 vCPUs.", "revPBE relaxation, 3 runs (2 atoms, spin-polarised): from 46 s (3,564 k-points, 3 steps) to 84 s (1,764 k-points, 4 steps) on 4 vCPUs, summing to 3.0 min.", "revPBE relaxation, 3 runs (spin-polarised): from 19 s (2 atoms, 4,800 k-points, 4 steps) to 32 s (8 atoms, 150 k-points, 4 steps) on 16 vCPUs (AMD EPYC), summing to 76 s.", "revPBE single point with band energies (2 atoms, 4,800 k-points, bands at 236 k-points, spin-polarised): 24 s on 4 vCPUs (AMD EPYC).", "Together these used 68 vCPU-minutes."]}}